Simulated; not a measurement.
{"formula": "Zr3Te4", "space_group": "C2/m", "property": "relaxed structure and formation energy", "method": {"name": "r²SCAN+rVV10", "program": "dft", "known_error": "On compounds with a large volume per atom in our tests, it missed measured formation enthalpies by 0.06 eV per atom and volumes by 1.7% on average. Its competing phases and elements may have used any of our builds. Put on one zero, their energies agreed within 0.13 meV per atom in nine of ten, but about one magnetic run in fifty ended in another state."}, "notes": ["A learned potential took the relaxation's first steps, and DFT finished it. No distortion of lower symmetry was looked for, except any that an order of spins or orbitals brings, so the crystal may be unstable against one.", "The values with spin–orbit coupling rest on a further run, with no atom moved. All the others leave it out.", "The hull is built from a list of measured and predicted phases of these elements, in the same method. Most of those were relaxed by a learned potential and then loosely by DFT, which in a few left the potential's cell as it was.", "In our tests the cohesive energies of 22 transition metals missed by 0.4 eV per atom on average, and a compound carries its elements' errors in proportion.", "The states at the Fermi level are averaged over about 0.1 eV.", "A label such as Zr1 counts that element's sites, in the structure's order.", "The formation energy is relative to ω-Zr (lower in r²SCAN+rVV10 than its usual form) and trigonal Te.", "This is the lowest state found from eight collinear starts."], "values": {"formation_energy_eV_per_atom": -1.064, "energy_above_hull_meV_per_atom": 14, "cohesive_energy_eV_per_atom": 5.06, "band_gap_eV": 0.0, "states_at_fermi_level_per_eV_per_atom": 0.51, "unenhanced_sommerfeld_coefficient_mJ_per_K2_per_mol_of_atoms": 1.2, "density_g_per_cm3": 6.83, "volume_Å3_per_atom": 27.22, "magnetic_order": "none", "formation_energy_with_spin_orbit_eV_per_atom": -1.056, "band_gap_with_spin_orbit_eV": 0.0, "states_at_fermi_level_with_spin_orbit_per_eV_per_atom": 0.51, "dimensions_of_bonding": 3, "is_polar": false, "nearest_neighbours_Å": {"Zr–Te": 2.88}, "neighbours": {"Zr1": "6 Te (2 at 2.88 and 4 at 2.96 Å) and 2 Zr at 3.34 Å [ZrTe₆ octahedron, angles 83 to 97°]", "Zr2": "6 Te (3 at 2.88, 2 at 3.00 and 1 at 3.13 Å) and 3 Zr (1 at 3.34 and 2 at 3.48 Å) [ZrTe₆ octahedron, angles 76 to 106°]", "Te1": "4 Zr at 2.88 Å", "Te2": "5 Zr (2 at 2.96, 2 at 3.00 and 1 at 3.13 Å)"}, "lowest_mixture_of_other_formulas": [{"formula": "Zr5Te8", "space_group": "C2/m", "share_of_atoms": 0.619, "formation_energy_eV_per_atom": -1.08, "structure_is_by_analogy": true}, {"formula": "ZrTe", "space_group": "P-6m2", "share_of_atoms": 0.381, "formation_energy_eV_per_atom": -1.074, "structure_is_from": "the Materials Project"}], "energy_above_that_mixture_meV_per_atom": 14}, "structure": {"cell": {"a": 15.134, "b": 3.926, "c": 7.294, "beta": 118.45}, "sites": [["Zr", "2a", 0, 0, 0], ["Zr", "4i", 0.2494, 0, 0.3022], ["Te", "4i", 0.1031, 0, 0.449], ["Te", "4i", 0.3643, 0, 0.0412]], "relaxed_in": "r²SCAN+rVV10", "before_relaxation": {"source": "a guess, made by putting other elements into another crystal's structure, and relaxing or resizing it with learned potentials", "space_group": "C2/m", "cell": {"a": 15.202, "b": 4.01, "c": 7.336, "beta": 118.39}, "sites": [["Zr", "2a", 0, 0, 0], ["Zr", "4i", 0.2478, 0, 0.2978], ["Te", "4i", 0.1076, 0, 0.453], ["Te", "4i", 0.366, 0, 0.0391]]}}, "notes_on_the_results": {"notes": ["Through its 6 Te, Zr1 shares faces with 2 Zr, edges with 2 Zr, and corners with 12 Zr (Zr–Te–Zr 120 to 132°). Through its 6 Te, Zr2 shares a face with 1 Zr, edges with 6 Zr, and corners with 6 Zr (Zr–Te–Zr 120 to 132°).", "Another structure of this formula, one built by analogy with a form of Hf₃Te₄, in space group P6_3/m, lies 13 meV per atom below the crystal. That structure has a formation energy of −1.077 eV per atom and 30.0 Å³ per atom, and is listed with 14 atoms in its primitive cell. On its own mesh of k-points, that structure's gap is zero in r²SCAN+rVV10.", "The relaxed crystal is itself among the listed phases, one built by analogy with a form of Ti₃Te₄."]}, "run_times": {"relaxation_and_ground_state": ["The learned potential PET-MAD, first guess at the structure, which DFT may not use (7 atoms): 20 s on 4 vCPUs (Intel Xeon).", "r²SCAN+rVV10 single point, 5 runs (7 atoms): from 12 s (200 k-points, light settings) to 17 s (48 k-points, spin-polarised) on 4 vCPUs (AMD EPYC), summing to 66 s.", "r²SCAN+rVV10 single point, 13 runs: from 7 s (7 atoms, 200 k-points, spin-polarised, light settings) to 24 s (7 atoms, 525 k-points, spin-polarised) on 16 vCPUs (AMD EPYC), summing to 3.0 min.", "r²SCAN+rVV10 relaxation (7 atoms, 200 k-points, 7 steps): 15 s on 16 vCPUs (AMD EPYC).", "r²SCAN+rVV10 single point with band energies (7 atoms, 240 k-points, bands at 296 k-points): 13 s on 16 vCPUs (AMD EPYC).", "r²SCAN+rVV10 single point with density of states (7 atoms, 108 k-points, 864-point k-mesh for the density of states): 8 s on 16 vCPUs (AMD EPYC).", "r²SCAN+rVV10+SOC single point with density of states (7 atoms, 108 k-points, 864-point k-mesh for the density of states): 33 s on 16 vCPUs (AMD EPYC).", "Together these used 72 vCPU-minutes."]}}